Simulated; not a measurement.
{"formula": "RbH2PO2", "space_group": "Pnma", "property": "point defect", "of": {"defect": "K on Rb's site"}, "method": {"name": "r²SCAN supercell at one k-point, searched from several starting structures in PBEsol, corrected for its size, and set against HSE06's band edges", "program": "VASP 6.6.1, with our DFT code for the band edges and the permittivity, and pydefect 0.10.1 for the correction"}, "notes": ["Charges from +2 to −2 were calculated, in a supercell of 48 atoms whose images lie 9.9 Å apart. There, at one mean-value k-point, away from Γ, VASP relaxed 15 defect structures with PBEsol, and then, with r²SCAN, the best at each charge that the defect held. A relaxation stops, often at its first step in the second functional, once it is predicted to gain under 4 meV more in the first or 8 meV in the second, and that gain is counted. One that runs out of steps may have up to 50 meV left. The size correction (after Kumagai and Oba) uses a static permittivity of 4.4 to 4.8 by axis.", "An electron that might trap itself beside it wasn't sought. Only the nearest neighbours are listed, so longer bonds may be left out.", "The remaining notes are on the crystal's structure and ground state.", "The gap in r²SCAN is typically 20 to 30% too narrow, by our tests."], "caution": "Some of these results are doubtful; see the notes after them.", "structure": {"cell": {"a": 7.887, "b": 6.444, "c": 7.528}, "sites": [["Rb", "4c", 0.1293, 0.25, 0.1394], ["H", "4c", -0.0177, 0.25, 0.5547], ["H", "4c", 0.2613, 0.25, 0.5509], ["P", "4c", 0.1232, 0.25, 0.6725], ["O", "8d", 0.1251, 0.0492, 0.7746]], "relaxed_in": "r²SCAN", "starting_structure": "a measured one from the Crystallography Open Database"}, "values": {"stable_charges": null, "transition_levels": null, "formation_energy_with_fermi_level_at_valence_band_top_eV": null, "formation_energy_with_fermi_level_in_mid_gap_eV": null}, "ground_state": {"method": "r²SCAN", "program": "our DFT code", "energy_above_hull_meV_per_atom": 37, "magnetic_order": "none"}, "notes_on_the_results": {"notes": ["The band edges are HSE06's, by our DFT code, 6.8 eV apart. Aligned by the mean electrostatic potential, HSE06's valence-band top lies 0.68 eV below r²SCAN's, and its conduction-band bottom 0.31 eV above r²SCAN's, whose gap is 5.79 eV with the supercell's settings. Unless it is said below, a deep level stays put while those edges move, so its depth changes by that edge's shift.", "The defect's levels aren't settled, since at a charge of +2 the whole cell rearranged. Started from the same rearrangement, the perfect supercell gains nothing that matters in PBEsol, so the rearrangement is the defect's own, and reaches too far for this cell.", "The study goes on without counting those runs of the defect, so none of the numbers below is settled. That leaves no calculated state at a charge of +2, though one there may be stable. It may lie far lower, so any formation energy below may be far too high, and any charge beyond those that were calculated is a guess. As the Fermi level rises through the gap, the defect's charge goes from +1 to 0. (+1/0) lies 0.77 eV above the valence-band top and 6.01 eV below the conduction-band bottom: its hole traps itself on a single O (one with 1 K, 1 P and 2 Rb neighbours). That comes from the closed shell's own orbital, counted from the band edge, which avoids the self-interaction that spreads such a carrier. This level moves with that edge, so HSE06's shift is no part of its depth. This study doesn't try the perfect crystal, which may trap a hole as deeply by itself.", "At a charge of 0, it has 6 O at 2.78 to 2.98 Å and 6 H at 3.14 to 3.43 Å, where Rb had 6 O at 2.86 to 3.04 Å and 6 H at 3.14 to 3.40 Å. At a charge of +1 the defect has the trapped hole. 71% of its orbital is on one O, with 19% in all on two H nearby. The O's bond to P, of 1.50 Å, lengthens by 0.04 Å, its bond to K, of 2.78 Å, lengthens by 0.29 Å, and its 2 bonds to Rb, of 2.93 to 3.07 Å, lengthen by between 0.15 and 0.33 Å. The O moves 0.25 Å relative to those neighbours.", "Formation energy, not settled: 0.01 eV with the Fermi level in mid-gap (−0.76 eV at the valence-band top and 0.01 eV at the conduction-band bottom), with chemical potentials, counted from the elements at 0 K, of −1.98 eV for K and −1.93 eV for Rb, in equilibrium with solid PH₃ from our own calculations, solid Rb₂HPO₃ (structure by analogy), solid RbH₂PO₄ from the Materials Project, solid RbPO₃ from the Materials Project and solid K₂HPO₄. By these energies the crystal can't form from H₂ and O₂ at 1000 K and 1 bar (−0.71 eV for H and −1.10 eV for O), so, of the growths that its competing phases allow, the one that needs the least of those gases is taken, whether or not it is the best. Where the energy is below zero, the defect would form until it had moved the Fermi level. These energies put the crystal 37 meV per atom above its competing phases of other formulas, so it is taken as level with them, which narrows the chemical potentials' range or fixes them.", "At a charge of +1 the defect can capture an electron from the conduction-band bottom, which frees 6.01 eV. Its luminescence isn't settled, since its levels aren't, so these numbers are only for information. The atoms then move, by 5.0 amu^½ Å in mass-weighted distance, and give 1.15 eV to phonons, so the emission peaks at 4.86 eV. Of that relaxation, 0.45 eV is the correction for the cell's size, mostly for the ions' polarisation beyond it. The motion and its forces are only those within the cell. By the forces that set off that motion, the phonons' mean energy is 90 meV, and so the Huang–Rhys factor is 13. That makes the band 0.76 eV wide at half its height in the cold, and 0.78 eV at 300 K. The two states' parabolas cross 5.1 eV up, which is the classical barrier to capture without light. Any error in HSE06's gap passes into these energies.", "At a charge of +2 at least one starting structure didn't settle, or rearranged the whole cell, and is left out.", "These further numbers aren't settled. A state at a charge of +2 isn't counted, since the whole cell rearranged. If it is counted, then by r²SCAN's own states, at +2 and 0, without the trapped one, the uncounted state at a charge of +2 misses being stable by 1.48 eV."], "on_the_method": {"known_error": "This sort of defect wasn't checked systematically, but donors' levels deeper than 0.1 eV were 0.4 eV from measured ones on average, and anion vacancies' 0.6 eV; formation energies were 0.5 eV off for Schottky and Frenkel pairs, nearly all in halides, and a like calculation of neutral oxygen vacancies was 0.8 eV off."}}, "run_times": {"this_property": ["Our DFT code, r²SCAN single point (24 atoms, 36 k-points): 13 s on 4 vCPUs (Intel Xeon).", "Our DFT code, HSE06 single point with band energies (24 atoms, 3×3×3 k-mesh, bands at 5 k-points): 2.6 min on 16 vCPUs (Intel Xeon).", "Our DFT code, r²SCAN single point with band energies (24 atoms, 54 k-points, bands at 4 k-points): 18 s on 4 vCPUs (Intel Xeon).", "Our DFT code, r²SCAN DFPT Γ-point phonons, permittivity and Born charges with their ground state (24 atoms, 36 k-points, further k-points of its own for the field's response): 31 s on 16 vCPUs (AMD EPYC).", "pydefect, finite-size charge corrections, 20 runs: 1 to 4 s each on 4 vCPUs (AMD EPYC), summing to 46 s.", "Its runs, timed or not, include those on the perfect crystal, and any on an element, but not those behind its hull of competing phases."]}}